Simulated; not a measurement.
{"formula": "Cd2GeSiP4", "space_group": "I-4", "property": "point defect", "of": {"defect": "Si vacancy"}, "method": {"name": "HSE06 supercell at one k-point, with the atoms held where r²SCAN left them after a search in PBEsol, and corrected for its size", "program": "VASP 6.6.1, with our DFT code for the band gap and the permittivities, and pydefect 0.10.1 for the correction", "known_error": "This sort of defect wasn't checked systematically, but donors' levels deeper than 0.1 eV were 0.3 eV from measured ones on average, and anion vacancies' 0.5 eV."}, "notes": ["Charges from +4 to −4 were calculated, in a supercell of 48 atoms whose images lie 10.5 Å apart. There, at one mean-value k-point, away from Γ, VASP relaxed 50 defect structures with PBEsol, and then, with r²SCAN, the best at each charge that the defect held. A relaxation stops, often at its first step in the second functional, once it is predicted to gain under 4 meV more in the first or 8 meV in the second, and that gain is counted. One that runs out of steps may have up to 50 meV left. The size correction (after Kumagai and Oba) uses a static permittivity of 12.5 to 12.8 by axis.", "The remaining notes are on the crystal's structure and ground state.", "The gap in r²SCAN is typically 20 to 30% too narrow, by our tests."], "caution": "Some of these results are doubtful; see the notes after them.", "structure": {"cell": {"a": 5.728, "c": 10.65}, "sites": [["Cd", "2a", 0, 0, 0], ["Cd", "2c", 0, 0.5, 0.25], ["Ge", "2b", 0, 0, 0.5], ["Si", "2d", 0, 0.5, 0.75], ["P", "8g", 0.2101, 0.2561, 0.628]], "relaxed_in": "r²SCAN", "starting_structure": "a calculated one from the Open Quantum Materials Database"}, "values": {"host_band_gap_eV": 2.08, "stable_charges": [2, 0, -2, -4], "further_charges_may_be_stable": true, "transition_levels": [{"charges": "+2/0", "above_valence_band_eV": 0.43, "below_conduction_band_eV": 1.66}, {"charges": "0/-2", "above_valence_band_eV": 1.69, "below_conduction_band_eV": 0.39}, {"charges": "-2/-4", "above_valence_band_eV": 2.05, "below_conduction_band_eV": 0.03}]}, "ground_state": {"method": "r²SCAN", "program": "our DFT code", "energy_above_hull_meV_per_atom": 0, "magnetic_order": "none"}, "notes_on_the_results": {"notes": ["VASP then ran HSE06 on eight of the defect's structures and on the perfect cell, with the atoms held. Those are the states that were stable in r²SCAN or might become so, and the hybrid hasn't tested any other charge. The valence-band top is the perfect cell's highest level, moved by r²SCAN's step from its k-point to the true top, and the gap of 2.1 eV is HSE06's by our DFT code.", "As the Fermi level rises through the gap, the defect's charge goes from +2 to 0, then −2, then −4. (+2/0) lies 0.43 eV above the valence-band top and 1.66 eV below the conduction-band bottom. It takes more than one electron at once, but there the charge +1 lies 0.00 eV higher, so near that a negative U isn't shown. (0/−2) lies 1.69 eV above the valence-band top and 0.39 eV below the conduction-band bottom. It takes more than one electron at once, but there the charge −1 lies 0.02 eV higher, so near that a negative U isn't shown. (−2/−4) lies 2.05 eV above the valence-band top and 0.03 eV below the conduction-band bottom. It takes more than one electron at once (negative U), and there the charge −3 lies 0.30 eV higher.", "Counting from the valence-band top, the study from r²SCAN's energies, in the same gap, has (+2/+1) at 0.30 eV; (+1/0) at 0.43 eV; (0/−1) at 1.57 eV; (−1/−2) at 1.62 eV; (−2/−4) at 1.95 eV.", "At a charge of −4, its 4 nearest P (at first 2.26 Å away) move about 0.2 Å inwards. At a charge of −2, one P atom nearby moves 1.6 Å towards the site, and then has 2 P at 2.22 to 2.26 Å and 1 Cd at 2.64 Å. At a charge of 0, one P atom nearby moves 2.2 Å, into the empty site, and then has 3 P at 2.20 to 2.25 Å. At a charge of +2, one P atom nearby moves 2.1 Å, into the empty site, and then has 3 P at 2.20 to 2.23 Å.", "At a charge of −2 or above, the vacancy's holes can bond the anions around it in many ways. So further starting structures brought those anions together, or moved one towards the empty site. The most promising new structures, if any, were also relaxed in r²SCAN, and count where it finds them clearly lower. A still lower one isn't ruled out. That near the conduction-band bottom, and at so high a charge, (−2/−4) may not lie in the gap at all, given the error of the correction for the cell's size.", "At a charge of 0 and +2 it has in effect become P on Si's site beside a vacancy of P. No barrier to that change was calculated, so a plain vacancy may persist, with other levels. Only the nearest neighbours are listed, so longer bonds may be left out."]}, "run_times": {"this_property": ["Our DFT code, r²SCAN single point (8 atoms, 4×4×4 k-mesh): 10 s on 4 vCPUs (AMD EPYC).", "Our DFT code, HSE06 single point with band energies (8 atoms, 4×4×4 k-mesh, bands at 1 k-point): 28 s on 16 vCPUs (AMD EPYC).", "Our DFT code, r²SCAN single point with band energies (8 atoms, 5×5×5 k-mesh, bands at 4 k-points): 7 s on 4 vCPUs (AMD EPYC).", "Our DFT code, r²SCAN DFPT Γ-point phonons, permittivity and Born charges with their ground state (8 atoms, 5×5×5 k-mesh, further k-points of its own for the field's response): 30 s on 16 vCPUs (AMD EPYC).", "pydefect, finite-size charge corrections, 61 runs: 2 to 5 s each on 4 vCPUs, summing to 2.3 min.", "Its runs, timed or not, include those on the perfect crystal, and the semilocal search for the defect's structures."]}}